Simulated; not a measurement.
{"subject": "Diffusion of one Ru adatom at a B step (with a triangular microfacet) of Cu(111)", "series": ["Adatoms at a B step (with a triangular microfacet) of Cu(111), in which the adatom changes", "Ru adatoms at a B step (with a triangular microfacet) of metals' close-packed faces, in which the substrate's metal changes"], "substrate": "The cell has Cu₉₆ and one adatom, in 10.07 × 11.81 Å at 90°, and is 24.2 Å high. It was cut from the fcc crystal (a = 3.561 Å in r²SCAN+rVV10), with close-packed rows along x, and its lowest 48 atoms are held. The slab is the vicinal (3 3 2) face, whose straight steps have no kinks and lie only five or six rows apart. The clean slab was relaxed in each semilocal method, also from one random shake, which found nothing lower by over 0.02 eV. No other reconstruction was tried, whatever the real face does.", "method": {"r²SCAN+rVV10": "Plane-wave PAW in the DFT code, with a cutoff of 450 eV (the middle of a smooth one), 3 × 3 k-points centred on Γ, Gaussian smearing of 0.15 eV extrapolated to zero, and a dipole correction. Spin is collinear, with a free moment. Each site and saddle is converged to 0.03 eV/Å on DFT's own forces, and each saddle's DFT curvature along its path is negative or nearly zero, unless a doubt says otherwise. Forces had an SCF tolerance of 1e-6 eV an atom, which is looser than the default. Each energy had the default, and the program's search for lower electronic states.", "PBEsol": "Converged in the same way at its own lattice constant (+0.1%), with a cutoff of 420 eV. r²SCAN+rVV10's points didn't give its barriers, so it had a search of its own, from those paths.", "RPBE": "Converged in the same way at its own lattice constant (+3.2%), with a cutoff of 420 eV. It had a search of its own, from r²SCAN+rVV10's paths. Its search took in a site that another search had found, and that proved lower in this method.", "search": "The learned potential PET-MAD-S v1.6.0 and then PET-OMat-S v1.0.0, corrected to this case's 43 r²SCAN+rVV10 points, proposed the structures. From 17 unlike places it found 6 sites and traced 4 paths between sites, and 2 exchanges with one surface atom, of which DFT followed the lowest if it came within about 0.6 eV of the hops. Every energy here is DFT's, but which sites a saddle joins, and the stability of each point in other directions, rest on that corrected potential.", "left_out": "The energies have no zero-point or thermal part, and no spin–orbit coupling. The cell is neutral, and the surface has no defects but those named."}, "known_errors": ["Against 5 measured barriers along steps, r²SCAN+rVV10's median error is 35% (0.27 eV), and against 10 measured Ehrlich–Schwoebel barriers it is 0.15 eV (120% of their mean size), with 0.68 eV the worst. PBEsol's are 39% and 136%, and RPBE's 30% and 98%. Always guessing the median measured value would err by 18% and 0.05 eV (44%), so both miss our marks. It was noticed afterwards that one measured descent probably counts from a trap at the step's brink. Counted so, r²SCAN+rVV10's median error falls to 0.10 eV (85%), which still misses. Real steps have kinks, at which descent can be easier. On flat faces, mostly of metals, r²SCAN+rVV10's barriers have a median error of 26% against 87 measurements, which misses our mark of 20%.", "Against 26 measured adsorption energies of metal atoms, nearly all on metals, r²SCAN+rVV10's median error is 26% (0.53 eV; always guessing the measured median gives 15%), and it binds too strongly in 21. That misses our mark of 10%.", "A harder search from other starts, begun on another potential, was made for 7 random cases of this sort (1 slower one had not ended, and may do worse). It changed none of 27 barriers by over 0.03 eV, and 1 more had a value in only one of the searches. Rearranged structures are only met by chance, and it met one over 0.1 eV below the usual search's lowest in none of those cases.", "In 4 random cases at steps, one more layer with a finer k-mesh and more vacuum changed barriers by a mean of 0.02 eV (4% of their mean size) and at most 0.05 eV, and adsorption energies by a mean of 0.01 eV (1% or less of their mean size) and at most 0.01 eV. It changed one case's Ehrlich–Schwoebel barriers by more, from +0.09 to -0.06 eV by a hop, and from -0.07 to -0.16 by exchange. Wider terraces weren't tried. "], "meanings": "An adsorption energy is from the clean slab and the free atom, and is negative where the atom binds. The terrace's hop runs along the step, between the first and second rows behind the edge's own. A barrier for descending counts from the lowest site at the brink, or from the terrace's if the brink has none. An Ehrlich–Schwoebel barrier is the descent's saddle less that of the terrace's hop. In an exchange the adatom takes the place of an atom of the edge, and pushes it out to the step's foot. Exchange on the terrace and along the foot isn't covered, though on some (100) faces it is the terrace's easier move. Here the descents count from the brink in r²SCAN+rVV10 and RPBE, but from the terrace in PBEsol, so those barriers aren't like for like.", "doubts": ["Some of these results are doubtful; see the notes after them."], "energies_eV": {"barrier for hopping on the terrace": {"r²SCAN+rVV10": 0.011, "PBEsol": 0.05, "RPBE": 0.04}, "barrier for hopping along the step's foot": {"r²SCAN+rVV10": 0.481, "PBEsol": 0.455, "RPBE": 0.412}, "barrier for descending by a hop": {"r²SCAN+rVV10": 0.805, "PBEsol": 0.917, "RPBE": 0.756}, "Ehrlich–Schwoebel barrier, by a hop": {"r²SCAN+rVV10": 0.775, "PBEsol": 0.867, "RPBE": 0.664}, "barrier for descending by exchange": {"r²SCAN+rVV10": 0.03, "PBEsol": 0.024, "RPBE": 0.008}, "Ehrlich–Schwoebel barrier, by exchange": {"r²SCAN+rVV10": 0.0, "PBEsol": -0.026, "RPBE": -0.084}, "energy at the step's foot, from the terrace": {"r²SCAN+rVV10": -0.998, "PBEsol": -1.139, "RPBE": -0.868}, "adsorption energy at the step's foot": {"r²SCAN+rVV10": -4.461, "PBEsol": -5.114, "RPBE": -3.663}, "adsorption energy in the rearranged structure": {"r²SCAN+rVV10": -4.804}}, "agreement_between_methods": ["The barrier for hopping along the step's foot spans 0.069 eV among these 3 methods, or 15% of their mean size.", "The adsorption energy at the step's foot spans 1.451 eV among these 3 methods, or 33% of their mean size.", "Of descent by a hop and descent by exchange, descent by exchange is lower in r²SCAN+rVV10, PBEsol and RPBE."], "rates_per_second": {"about": "At 25, 100, 250 and 400 °C, for crossing one copy of that saddle from the site that its barrier counts from, by transition-state theory with no tunnelling or recrossing. Every method takes r²SCAN+rVV10's prefactors, which treat the adatom alone, on a held slab, as a quantum harmonic oscillator. The prefactors haven't been checked against measurements, and an error of 0.1 eV in a barrier changes a rate 49-fold at 25 °C and 5.6-fold at 400 °C.", "hopping on the terrace": {"prefactor": "1.4e12, 1.4e12, 1.4e12, 1.4e12 (from vibrations of 1.1, 3.2 and 5.1 THz at the site, and 2.7 and 4.9 THz across the saddle)", "note": "The barrier is under 3 kT from 25 °C in r²SCAN+rVV10, PBEsol and RPBE. The motion is then no longer by separate hops, and the rate is only a scale.", "r²SCAN+rVV10": "8.9e11, 9.7e11, 1.1e12, 1.1e12", "PBEsol": "2.0e11, 2.9e11, 4.5e11, 5.8e11", "RPBE": "2.9e11, 3.9e11, 5.6e11, 6.8e11", "fastest_over_slowest": "4.6, 3.4, 2.4, 2"}, "hopping along the step's foot": {"prefactor": "2.5e12, 2.5e12, 2.5e12, 2.5e12 (from vibrations of 2.8, 4.1 and 4.7 THz at the site, and 4.5 and 4.8 THz across the saddle)", "r²SCAN+rVV10": "1.9e4, 8.0e5, 5.8e7, 6.3e8", "PBEsol": "5.1e4, 1.8e6, 1.0e8, 9.8e8", "RPBE": "2.7e5, 6.8e6, 2.7e8, 2.1e9", "fastest_over_slowest": "15, 8.5, 4.6, 3.3"}, "descending by a hop": {"prefactor": "2.0e12, 2.0e12, 2.0e12, 2.0e12 (from vibrations of 1.5, 3.4 and 5.0 THz at the site, and 3.0 and 4.5 THz across the saddle)", "r²SCAN+rVV10": "4.9e-2, 2.6e1, 3.4e4, 1.8e6", "PBEsol": "6.2e-4, 8.1e-1, 2.9e3, 2.7e5", "RPBE": "3.3e-1, 1.2e2, 1.0e5, 4.3e6", "fastest_over_slowest": "5.3e2, 1.5e2, 36, 16"}, "descending by exchange": {"prefactor": "1.4e12, 1.4e12, 1.4e12, 1.4e12 (assumed to be that for hopping on the terrace, so these rates may be tenfold off or more)", "note": "The barrier is under 3 kT from 25 °C in r²SCAN+rVV10, PBEsol and RPBE. The motion is then no longer by separate hops, and the rate is only a scale.", "r²SCAN+rVV10": "4.3e11, 5.4e11, 7.0e11, 8.1e11", "PBEsol": "5.4e11, 6.5e11, 8.0e11, 9.0e11", "RPBE": "1.0e12, 1.1e12, 1.1e12, 1.2e12", "fastest_over_slowest": "2.4, 2, 1.6, 1.5"}}, "sites_and_saddles_in_r²SCAN+rVV10": {"terrace site": {"nearest_neighbours_A": "2 Cu at 2.38, 1 Cu at 2.66, 1 Cu at 2.79", "distance_beyond_the_edge's_row_A": -4.4, "height_over_the_edge's_row_A": 1.93, "most_displaced_atom_of_the_slab": "Cu, by 0.16 Å", "adatom's_Bader_charge_e": 0.08, "adatom's_Hirshfeld_moment_muB": 2.54, "cell's_moment_muB": 2.69, "change_in_the_work_function_eV": -0.37, "atoms_around_the_adatom_A": "Ru 0.00 0.00 0.00; Cu -1.37 0.45 -1.89; Cu 1.37 0.45 -1.89; Cu 0.00 -1.67 -2.07; Cu 0.00 2.46 -1.31; Cu -2.52 -1.71 -2.16; Cu 2.53 -1.71 -2.16; Cu -2.53 2.56 -1.42; Cu 2.54 2.56 -1.42; Cu 0.00 1.51 -3.69"}, "saddle on the terrace": {"energy_over_the_terrace_site_eV": 0.011, "nearest_neighbours_A": "1 Cu at 2.40, 1 Cu at 2.41, 1 Cu at 2.50", "distance_beyond_the_edge's_row_A": -3.47, "height_over_the_edge's_row_A": 1.95, "most_displaced_atom_of_the_slab": "Cu, by 0.10 Å", "adatom's_Bader_charge_e": 0.09, "adatom's_Hirshfeld_moment_muB": 2.61, "cell's_moment_muB": 2.8, "change_in_the_work_function_eV": -0.39, "adatom's_rough_share_of_the_motion_along_the_path": 0.8, "atoms_around_the_adatom_A": "Ru 0.00 0.00 0.00; Cu 1.12 -0.53 -2.06; Cu -0.23 1.74 -1.65; Cu -1.48 -0.50 -1.95; Cu 2.28 1.62 -1.55; Cu -0.20 -2.61 -2.33; Cu -2.72 1.65 -1.59; Cu -0.20 0.60 -3.87; Cu 3.59 -0.48 -1.99; Cu 1.06 3.79 -1.31"}, "site at the brink": {"energy_over_the_terrace_site_eV": -0.019, "nearest_neighbours_A": "1 Cu at 2.37, 1 Cu at 2.38, 1 Cu at 2.65, 1 Cu at 2.72", "distance_beyond_the_edge's_row_A": -1.02, "height_over_the_edge's_row_A": 1.85, "most_displaced_atom_of_the_slab": "Cu, by 0.25 Å", "adatom's_Bader_charge_e": 0.03, "adatom's_Hirshfeld_moment_muB": 2.49, "cell's_moment_muB": 2.65, "change_in_the_work_function_eV": -0.35, "atoms_around_the_adatom_A": "Ru 0.00 0.00 0.00; Cu 0.76 -0.89 -2.06; Cu -0.64 1.56 -1.68; Cu -1.76 -0.75 -1.83; Cu 1.85 1.26 -1.55; Cu -3.10 1.35 -1.63; Cu -0.55 -2.94 -2.31; Cu 3.23 -0.80 -1.93; Cu -0.55 0.35 -3.83"}, "saddle of the descent by a hop": {"energy_over_the_terrace_site_eV": 0.786, "nearest_neighbours_A": "2 Cu at 2.39", "distance_beyond_the_edge's_row_A": 0.99, "height_over_the_edge's_row_A": 1.69, "most_displaced_atom_of_the_slab": "Cu, by 0.09 Å", "adatom's_Bader_charge_e": 0.11, "adatom's_Hirshfeld_moment_muB": 2.85, "cell's_moment_muB": 2.91, "change_in_the_work_function_eV": -0.39, "adatom's_rough_share_of_the_motion_along_the_path": 0.96, "atoms_around_the_adatom_A": "Ru 0.00 0.00 0.00; Cu -1.34 -0.68 -1.86; Cu 1.35 -0.68 -1.85; Cu 0.01 -2.76 -2.09; Cu 0.01 0.51 -3.57; Cu -3.79 -0.68 -1.84; Cu 3.80 -0.68 -1.84"}, "saddle of the descent by exchange": {"energy_over_the_terrace_site_eV": 0.012, "nearest_neighbours_A": "1 Cu at 2.37, 1 Cu at 2.38, 1 Cu at 2.53, 1 Cu at 2.72", "distance_beyond_the_edge's_row_A": -0.89, "height_over_the_edge's_row_A": 1.71, "most_displaced_atom_of_the_slab": "Cu, by 0.60 Å", "adatom's_Bader_charge_e": 0.01, "adatom's_Hirshfeld_moment_muB": 2.41, "cell's_moment_muB": 2.62, "change_in_the_work_function_eV": -0.3, "adatom's_rough_share_of_the_motion_along_the_path": 0.27, "atoms_around_the_adatom_A": "Ru 0.00 0.00 0.00; Cu -0.43 1.76 -1.52; Cu 0.97 -1.06 -1.90; Cu -1.57 -0.92 -1.75; Cu 2.01 1.12 -1.45; Cu -2.84 1.19 -1.50; Cu -0.34 0.22 -3.66; Cu -0.35 -3.09 -2.20; Cu 3.43 -0.95 -1.82"}, "site at the step's foot": {"energy_over_the_terrace_site_eV": -0.998, "nearest_neighbours_A": "1 Cu at 2.46, 2 Cu at 2.51, 2 Cu at 2.52", "distance_beyond_the_edge's_row_A": 2.18, "height_over_the_edge's_row_A": 0.03, "most_displaced_atom_of_the_slab": "Cu, by 0.11 Å", "adatom's_Bader_charge_e": 0.02, "adatom's_Hirshfeld_moment_muB": 2.32, "cell's_moment_muB": 2.79, "change_in_the_work_function_eV": -0.12, "atoms_around_the_adatom_A": "Ru 0.00 0.00 0.00; Cu 0.01 -1.00 -2.25; Cu -1.27 1.19 -1.80; Cu 1.29 1.19 -1.80; Cu -1.26 -2.15 -0.37; Cu 1.27 -2.14 -0.37; Cu -2.51 -0.94 -2.13; Cu 2.53 -0.94 -2.13; Cu 0.01 3.29 -1.42"}, "saddle along the step's foot": {"energy_over_the_terrace_site_eV": -0.516, "nearest_neighbours_A": "2 Cu at 2.37, 2 Cu at 2.60", "distance_beyond_the_edge's_row_A": 2.15, "height_over_the_edge's_row_A": 0.01, "most_displaced_atom_of_the_slab": "Cu, by 0.25 Å", "adatom's_Bader_charge_e": 0.03, "adatom's_Hirshfeld_moment_muB": 2.27, "cell's_moment_muB": 2.46, "change_in_the_work_function_eV": -0.1, "adatom's_rough_share_of_the_motion_along_the_path": 0.87, "atoms_around_the_adatom_A": "Ru 0.00 0.00 0.00; Cu 0.00 1.34 -1.95; Cu 0.00 -2.35 -0.32; Cu 1.24 -0.92 -2.09; Cu -1.24 -0.92 -2.09; Cu -2.49 1.19 -1.72; Cu 2.49 1.19 -1.72; Cu -2.47 -2.09 -0.34; Cu 2.48 -2.09 -0.34; Cu -1.28 3.34 -1.42; Cu 1.28 3.34 -1.42; Cu 0.00 -3.14 -2.58; Cu 0.00 0.10 -4.08"}, "rearranged structure": {"energy_over_the_terrace_site_eV": -1.34, "nearest_neighbours_A": "1 Cu at 2.50, 1 Cu at 2.51, 1 Cu at 2.52, 3 Cu at 2.54, 1 Cu at 2.55, 1 Cu at 2.56", "distance_beyond_the_edge's_row_A": 0.09, "height_over_the_edge's_row_A": 0.06, "most_displaced_atom_of_the_slab": "Cu, by 2.59 Å, with its neighbours 2 Cu at 2.41, 1 Cu at 2.47, 1 Cu at 2.48, 1 Ru at 2.52 Å", "adatom's_Bader_charge_e": -0.13, "adatom's_Hirshfeld_moment_muB": 1.45, "cell's_moment_muB": 1.75, "change_in_the_work_function_eV": 0.0, "atoms_around_the_adatom_A": "Ru 0.00 0.00 0.00; Cu 0.01 -1.08 -2.26; Cu 1.28 1.13 -1.84; Cu -1.37 2.10 0.28; Cu -1.27 1.09 -1.90; Cu 2.54 -0.09 -0.06; Cu -1.25 -2.18 -0.35; Cu -2.55 -0.06 -0.02; Cu 1.26 -2.20 -0.35; Cu 0.00 3.23 -1.43; Cu -2.52 -1.08 -2.25; Cu 2.51 -1.08 -2.26"}}, "clean_surface": {"work_function_eV": {"r²SCAN+rVV10": 4.74, "PBEsol": 4.77, "RPBE": 4.43}}, "free_atom": {"moment_muB": {"r²SCAN+rVV10": 4.0, "PBEsol": 4.0, "RPBE": 4.0}}, "notes_on_the_results": {"doubts": ["The search met a structure in which the atom has gone beneath the surface, or displaced or reacted with its atoms, and which is 0.34 eV lower in r²SCAN+rVV10, 0.65 eV lower in PBEsol and 0.53 eV lower in RPBE. So any barriers are those of a metastable adatom. In r²SCAN+rVV10 that structure is the exchange's end."]}, "run_times": ["r²SCAN+rVV10 relaxation of a bulk metal in the DFT code (1 atoms): 8 s on 8 vCPUs (AMD EPYC).", "r²SCAN+rVV10 relaxation of a clean slab (96 atoms): 491 s on 16 vCPUs (AMD EPYC).", "search for sites and paths on the learned potential PET-MAD-S v1.6.0 (97 atoms): 815 s on 8 vCPUs (AMD EPYC).", "r²SCAN+rVV10 single points that steer the search in the DFT code, 9 runs (97 atoms): 196 to 941 s each on 16 vCPUs (AMD EPYC, Intel Xeon).", "search for sites and paths on the learned potential PET-OMat-S v1.0.0, corrected to the DFT points so far, 14 runs (97 atoms): 106 to 537 s each on 8 vCPUs (AMD EPYC, Intel Xeon).", "r²SCAN+rVV10 points that settle a minimum, and its search for lower states, in the DFT code, 7 runs (97 atoms): 397 to 868 s each on 16 vCPUs (AMD EPYC, Intel Xeon).", "r²SCAN+rVV10 points that settle a saddle, and its search for lower states, in the DFT code, 5 runs (97 atoms): 758 to 1,803 s each on 16 vCPUs (AMD EPYC).", "r²SCAN+rVV10 single point of a clean slab, with the search for lower states, in the DFT code (96 atoms): 538 s on 16 vCPUs (AMD EPYC).", "r²SCAN+rVV10 states of a free atom in the DFT code (1 atoms): 40 s on 8 vCPUs (AMD EPYC).", "r²SCAN+rVV10 single points for the adatom's vibrations in the DFT code, 6 runs (97 atoms): 756 to 5,686 s each on 16 vCPUs (AMD EPYC, Intel Xeon).", "PBEsol relaxation of a bulk metal in the DFT code (1 atoms): 7 s on 8 vCPUs (AMD EPYC).", "PBEsol relaxation of a clean slab, 2 runs (96 atoms): 31 to 380 s each on 16 vCPUs (AMD EPYC).", "PBEsol single point of a clean slab, with the search for lower states, in the DFT code (96 atoms): 314 s on 16 vCPUs (AMD EPYC).", "PBEsol states of a free atom in the DFT code (1 atoms): 14 s on 8 vCPUs (AMD EPYC).", "PBEsol points that settle a minimum, and its search for lower states, in the DFT code, 4 runs (97 atoms): 360 to 7,691 s each on 16 vCPUs (AMD EPYC, Intel Xeon).", "PBEsol points that settle a saddle, and its search for lower states, in the DFT code, 6 runs (97 atoms): 444 to 2,116 s each on 16 vCPUs (AMD EPYC, Intel Xeon).", "PBEsol single points that steer the search in the DFT code, 2 runs (97 atoms): 409 to 422 s each on 16 vCPUs (Intel Xeon).", "RPBE relaxation of a bulk metal in the DFT code (1 atoms): 6 s on 8 vCPUs (AMD EPYC).", "RPBE relaxation of a clean slab, 2 runs (96 atoms): 41 to 372 s each on 16 vCPUs (AMD EPYC).", "RPBE single point of a clean slab, with the search for lower states, in the DFT code (96 atoms): 398 s on 16 vCPUs (AMD EPYC).", "RPBE states of a free atom in the DFT code (1 atoms): 16 s on 8 vCPUs (AMD EPYC).", "RPBE points that settle a minimum, and its search for lower states, in the DFT code, 3 runs (97 atoms): 345 to 769 s each on 16 vCPUs (AMD EPYC).", "RPBE points that settle a saddle, and its search for lower states, in the DFT code, 5 runs (97 atoms): 579 to 1,190 s each on 16 vCPUs (AMD EPYC, Intel Xeon).", "RPBE points that settle a minimum, and its search for lower states, in the DFT code, 2 runs (97 atoms): 33 to 38 s each on one H100.", "RPBE single points that steer the search in the DFT code, 3 runs (97 atoms): 16 to 24 s each on one H100."]}